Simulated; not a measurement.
{"property": "capture of carriers at a defect's level", "host": "fluorite CaF₂", "formula": "CaF2", "space_group": "Fm-3m", "defect": "an interstitial H", "symbol": "H_i", "level": "(+1/0)", "series": ["Capture at the levels of H_i in fluorite CaF₂", "Capture at the (+1/0) level of H_i in fluorite CaF₂, alone and with a neighbouring defect", "Capture at the (+1/0) level of interstitials in fluorite CaF₂", "Capture at the (+1/0) level of interstitial H, in several hosts"], "method": "Every value is calculated by DFT, and not measured, in our plane-wave PAW DFT code. Each is under its method's name: the screened hybrid HSE06; DD-r²SCAN, which is r²SCAN with a share of 1/ε∞ = 0.456 of unscreened exact exchange; the middle-range hybrid HISS; or plain r²SCAN, whose gap is too narrow. The cell has 120 sites, on r²SCAN's lattice, with one mean-value k-point and smooth cutoffs centred on 510 eV (HSE06 and HISS) and 570 eV (DD-r²SCAN and r²SCAN). Each charge's start came from a search of many sites, shapes and spins in r²SCAN and HSE06, on an earlier build. HSE06 relaxed those starts. To find two states that a downhill path joins, one charge's structure is then given the other charge and relaxed. Each method relaxed both states at those spins, and followed each along the line through the minima, with closed shells kept unpolarised. Lower electronic states were searched for at both minima's structures, and not at the other points. The points take a looser SCF tolerance than the default, which moved a test's energy by under 0.2 meV. Where the carrier leaves its orbital on the defect, the difference of the two curves is extended as a straight line. Levels have Kumagai and Oba's correction (Phys. Rev. B 89, 195205), and count from that method's own band edges. The ions beyond the cell are added, as a second vibration that a point charge displaces, to the relaxation energies, Huang–Rhys factors, light, barriers and cross-sections. Cross-sections follow Alkauskas, Yan and Van de Walle (Phys. Rev. B 90, 075202), on each method's anharmonic curves. All take HSE06's electron–phonon coupling with the bands within 26 meV of the edge, uncorrected for the cell's charge, and a point charge's Sommerfeld factor at HSE06's harmonic mean mass. That analysis is by our own code. There is no spin–orbit coupling, dispersion term, vibrational entropy or narrowing of the gap by vibrations.", "lab_check": {"result": "This kind missed most of the marks that were set before it was compared with measurements. Only its levels passed. The figures are HSE06's, mostly for Si, Ge and GaN, and no gate oxide or silicon nitride was checked.", "levels": "Passed in HSE06 and DD-r²SCAN, and missed in the other two. 55 of 57 were found, and missed by 0.13 eV on average (10% of the gap), and by up to 0.67. DD-r²SCAN's missed by 0.13, HISS's by 0.18 and r²SCAN's by 0.28. Differences within a host missed by 0.14 eV, which is 90% of their mean size, though those over 0.2 eV had the right sign in 93% of pairs. The only three in oxides (Ga₂O₃ and ZnO) were all about 0.4 eV too shallow (34 to 71% of their depth). HSE06's gaps of GaN and AlN are 8% too narrow, and the other hybrids' 5 to 16% too wide. Oxides' gaps may be further off.", "relaxation_energies": "Missed. 20 were too large by 0.17 eV on average (53% of the measured mean), as an offset and not a factor, and the other hybrids' were larger still. In GaN about 0.07 eV of that comes from how the measured ones are defined. Changes within a host were good to 28%, and those over 0.1 eV had the right sign in 96% of pairs. Ten phonon energies were 37% too low, largely as they leave out the ions beyond the cell.", "light": "Missed. All 16 energies were too low, by 0.45 eV on average (17%; DD-r²SCAN's missed by 12% and HISS's by 11%) and by up to 1.3 in ZnO, though changes over 0.2 eV within a host all had the right sign. Ten widths in GaN were within 11% on average, but their order was unreliable.", "cross_sections": "Missed badly. 30 of 44 got a value. The 16 that release under three times their relaxation energy were off by a median factor of 10, and by up to 10⁵. The other 14 were off by a median factor of about 6,000, and by up to 10¹⁰ or more, nearly all too low, as were all 7 at attractive centres.", "barriers": "Missed. The cross-sections' own had a value for only 11, which missed by 0.02 eV on average, or as much as their size. Of the 16 classical barriers on the curves, 8 were under 0.1 eV, and the rest were 0.12 to 2.3 eV. So a high barrier or a small cross-section here doesn't show that the real capture is slow."}, "known_error": "A random sample, of 69 levels of 25 defects, was repeated in HSE06 in a cell about twice as large, at one k-point. In gaps over 2 eV the levels moved by 0.3% of the gap on average, the relaxation energies by 1.5% of their mean and the barriers by 5% of theirs. In narrower gaps those were 1.3%, 7% and 27%, the last mostly in a few cases. Cross-sections typically moved under twofold, but at worst by over 10⁵ (in Ge). By the later, fuller set of those repeats, about one in nine distances between the minima, and one in seven Huang–Rhys factors, moved by 10% or more. Searching 26 crossings in all coordinates changed their barriers by about 20% of their mean, and lowered 5 by over 0.1 eV. In a small cell, VASP's HSE06 repeated 172 sums of the two relaxation energies to 0.3% of their mean in the wider gaps, and to 0.5% in the narrower. In one more it ended in another electronic state, and was 55% higher. A barrier that rests on an extended curve is rough. Searching 61 defects again, with three times the random moves, found a lower state at 7 of their 183 stable charges (4%).", "definitions": "Q is the mass-weighted distance along the straight line from the higher charge's minimum (x = 0) to the lower's (x = 1). A charge's relaxation energy is its energy at the other's structure above its own minimum. Its phonon energy is from the cell's curvature along Q about that minimum, and its Huang–Rhys factor counts the phonons in its relaxation. A barrier on the curves is the least classical energy at which the two states meet, with the carrier at its band's edge. Tunnelling or a crossing off the line can make a real activation energy far lower, and a repulsive centre's field adds to it. Marcus's is (released − λ)²/4λ, for the mean relaxation energy λ, where the two are within twofold. A capture is inverted if it releases more than the final charge's relaxation energy. Light's energies are vertical ones, between the level and that band's edge. They're given where they lie in the gap and both charges keep the carrier on the defect, and don't show that it glows. A width is at half height, for a Gaussian. It takes one vibration along the line for all those in the cell, and so is narrower than they would give wherever soft and stiff ones both take part. A cross-section is for direct capture by many phonons alone, into one final structure, and is the coefficient over √(3kT/m), with the density-of-states mass. It leaves out capture through excited or hydrogen-like states, other vibrations, Auger capture and light, so a real one can be far larger. The carrier is taken to be in its band, though many oxides trap holes by themselves. A host's atom between the sites, with an empty site beside it, has sometimes just swung aside by about 1 Å, with its bonds whole. A small v is a vacancy.", "notes_with_values_in_HSE06_unless_they_name_another_method": ["Some of these results are doubtful; see the notes after them."], "band_gap_eV": {"HSE06": 9.44, "DD-r²SCAN": 12.76, "HISS": 10.6, "r²SCAN": 8.03}, "level_above_valence_band_eV": {"HSE06": 6.38, "DD-r²SCAN": 8.49, "HISS": 7.12, "r²SCAN": 5.04}, "distance_between_the_minima_u½Å": {"HSE06": 4.57, "DD-r²SCAN": 4.53, "HISS": 4.54, "r²SCAN": 4.51}, "longest_move_of_an_atom_Å": {"HSE06": 1.92, "DD-r²SCAN": 1.92, "HISS": 1.92, "r²SCAN": 1.92}, "part_of_each_relaxation_energy_from_ions_beyond_the_cell_eV": 0.56, "states": [{"charge": 1, "net_spin_μB": 0, "structure_in_HSE06": "One H lies between the sites, with 2 F at 1.12 Å.", "relaxation_energy_eV": {"HSE06": 6.05, "DD-r²SCAN": 6.72, "HISS": 6.48, "r²SCAN": 5.41}, "phonon_energy_meV": {"HSE06": 70, "DD-r²SCAN": 74, "HISS": 73, "r²SCAN": 69}, "Huang_Rhys_factor": {"HSE06": 87.0, "DD-r²SCAN": 92.0, "HISS": 91.0, "r²SCAN": 80.0}}, {"charge": 0, "net_spin_μB": 1, "structure_in_HSE06": "One H lies between the sites, with 8 F at 2.38 Å and 4 Ca at 2.73 Å. Only an atom's twelve nearest neighbours are counted, and others may be as near as the last.", "relaxation_is_a_rough_one_from_an_extended_curve_in": "HSE06, DD-r²SCAN, HISS and r²SCAN", "relaxation_energy_eV": {"HSE06": 6.4, "DD-r²SCAN": 7.38, "HISS": 7.15, "r²SCAN": 6.21}, "phonon_energy_meV": {"HSE06": 41, "DD-r²SCAN": 43, "HISS": 42, "r²SCAN": 41}, "Huang_Rhys_factor": {"HSE06": 150.0, "DD-r²SCAN": 170.0, "HISS": 170.0, "r²SCAN": 150.0}}], "electron_capture": {"reaction": "H_i(+1) + e⁻ → H_i(0)", "centre": "attractive", "energy_released_eV": {"HSE06": 3.06, "DD-r²SCAN": 4.27, "HISS": 3.47, "r²SCAN": 2.99}, "barrier_rests_on_an_extended_curve_in": "HSE06, DD-r²SCAN, HISS and r²SCAN", "barrier_on_the_curves_eV": {"DD-r²SCAN": "0.2 to 0.5, by where the extension begins"}, "Marcus's_barrier_eV": {"HSE06": 0.4, "DD-r²SCAN": 0.27, "HISS": 0.41, "r²SCAN": 0.34}, "absorbed_light_that_frees_the_carrier_eV": {"HSE06": 9.12, "DD-r²SCAN": 11.0, "HISS": 9.95}, "doubts_on_the_cross_section": "An attractive centre often captures much faster through its hydrogen-like states.", "direct_multiphonon_cross_section_at_300_K_cm²": {"HSE06": 5.4e-22, "HISS": 4.7e-22, "r²SCAN": 7.9e-22}, "its_range_among_the_hybrids_in_decades": 0.1, "in_HSE06": {"coupling_eV_per_u½Å": 0.017, "coupling_taken_at": "H_i(0)", "Sommerfeld_factor_at_300_K": 17.0, "coefficient_at_300_K_cm³_per_s": 8.6e-15, "cross_section_cm²": {"150 K": 1.3e-23, "450 K": 2.5e-20}, "its_activation_energy_near_300_K_eV": 0.23}}, "hole_capture": {"reaction": "H_i(0) + h⁺ → H_i(+1)", "centre": "neutral", "energy_released_eV": {"HSE06": 6.38, "DD-r²SCAN": 8.49, "HISS": 7.12, "r²SCAN": 5.04}, "barrier_on_the_curves_eV": {"HSE06": 0.04, "DD-r²SCAN": "not found, as the level stops moving", "HISS": "not found, as the level stops moving", "r²SCAN": 0.05}, "Marcus's_barrier_eV": {"HSE06": 0.0, "DD-r²SCAN": 0.07, "HISS": 0.0, "r²SCAN": 0.03}, "emitted_light_eV": {"HSE06": 0.33, "DD-r²SCAN": 1.77, "HISS": 0.65}, "no_cross_section": "No usable electron–phonon coupling was obtained."}, "agreement_between_methods": {"the_level_lies": {"in the gap's upper half": "HSE06, DD-r²SCAN, HISS and r²SCAN"}, "the_lower_barrier_on_the_curves_is": {"the hole's": "HSE06 and r²SCAN"}, "the_electron's_capture_is": {"not inverted": "HSE06, DD-r²SCAN, HISS and r²SCAN"}, "the_hole's_capture_is": {"inverted": "HSE06, DD-r²SCAN and HISS", "not inverted": "r²SCAN"}, "range_of_λ_among_the_hybrids_as_percent_of_its_mean": 12}, "atoms_in_HSE06": {"orbital_that_takes_the_carrier": "By Löwdin's projections at x = 0.5 and one k-point, which can make like atoms differ, it has 60% on H1 (mostly s), 13% on F1 (mostly p) and 13% on F2 (mostly p), and 0% on the half of the atoms that is furthest from the defect.", "bonds_and_near_distances_that_change_most_Å_from_+1_to_0": ["F1–H1 1.117 → 2.380", "F2–H1 1.118 → 2.381", "Ca2–H1 2.261 → 2.728", "Ca1–H1 2.261 → 2.727", "F2–Ca6 2.570 → 2.337", "Ca3–F1 2.560 → 2.336"], "columns": "atom | place at x = 0, in Å from the defect's middle | move to x = 1, in Å | moments at x = 0 and 1, in μB | Bader charges likewise", "nearest_atoms": ["H1 | 0.00 0.00 0.00 | 1.36 1.36 0.00 | 0.00 0.59 | 0.72 0.01", "F1 | 0.00 0.00 1.12 | -0.02 -0.01 0.25 | 0.00 0.03 | -0.81 -0.86", "F2 | 0.00 0.00 -1.12 | -0.01 -0.01 -0.26 | 0.00 0.03 | -0.81 -0.86", "Ca1 | -1.60 1.60 -0.01 | 0.23 -0.24 0.00 | 0.00 0.03 | 1.69 1.71", "Ca2 | 1.60 -1.60 0.00 | -0.24 0.23 0.00 | 0.00 0.03 | 1.69 1.71", "F3 | -2.68 0.06 1.35 | -0.05 -0.06 0.01 | 0.00 0.00 | -0.86 -0.85", "F4 | 2.68 -0.06 -1.36 | 0.06 0.04 -0.02 | 0.00 0.03 | -0.86 -0.86", "F5 | 0.06 -2.68 1.35 | -0.06 -0.04 0.00 | 0.00 0.00 | -0.86 -0.85", "F6 | 2.68 -0.06 1.37 | 0.06 0.04 0.00 | 0.00 0.03 | -0.86 -0.86", "F7 | -0.06 2.68 1.36 | 0.04 0.05 0.01 | 0.00 0.03 | -0.86 -0.86", "F8 | -0.06 2.68 -1.36 | 0.04 0.05 -0.02 | 0.00 0.03 | -0.86 -0.86", "F9 | -2.68 0.06 -1.38 | -0.05 -0.06 0.01 | 0.00 0.00 | -0.86 -0.85", "F10 | 0.06 -2.68 -1.37 | -0.06 -0.04 0.00 | 0.00 0.00 | -0.86 -0.85", "Ca3 | -1.40 -1.40 2.74 | 0.04 0.04 -0.02 | 0.00 0.00 | 1.71 1.71", "Ca4 | 1.40 1.40 -2.74 | -0.04 -0.04 0.01 | 0.00 0.03 | 1.71 1.71", "Ca5 | 1.40 1.41 2.75 | -0.04 -0.05 -0.02 | 0.00 0.03 | 1.71 1.71", "Ca6 | -1.40 -1.41 -2.75 | 0.04 0.04 0.03 | 0.00 0.00 | 1.71 1.71"]}, "curves_in_HSE06": {"columns": "x | Q in u½Å | the cell's energy in eV above its own minimum, of H_i(+1) | of H_i(0). Brackets mark a point that the curve leaves out, as one charge's electrons are changing their state there or before it, and a dash one that wasn't obtained.", "points": ["-0.46 | -2.08 | 2.589 | (4.760)", "-0.35 | -1.59 | 1.438 | (4.217)", "-0.23 | -1.07 | 0.618 | (3.565)", "-0.10 | -0.47 | 0.116 | (3.095)", "0.00 | 0.00 | 0.000 | (2.974)", "0.10 | 0.46 | 0.127 | (3.050)", "0.20 | 0.91 | 0.538 | (3.089)", "0.30 | 1.37 | 1.217 | 2.606", "0.40 | 1.83 | 2.064 | 1.864", "0.50 | 2.29 | 2.950 | 1.204", "0.60 | 2.74 | 3.762 | 0.715", "0.70 | 3.20 | 4.431 | 0.379", "0.80 | 3.66 | 4.933 | 0.163", "0.90 | 4.12 | 5.277 | 0.040", "1.00 | 4.57 | 5.488 | 0.000", "1.16 | 5.29 | 5.615 | 0.099", "1.31 | 6.00 | 5.575 | 0.410", "1.47 | 6.71 | 5.427 | 0.974", "1.62 | 7.43 | 5.238 | 1.836"]}, "host_crystal": {"primitive_cell_Å": ["2.7193 -2.7193 0.0000", "-2.7193 0.0000 -2.7193", "2.7193 2.7193 0.0000"], "supercell_matrix": [[-4, -3, -1], [-2, 2, 1], [-2, -3, -4]], "nearest_image_Å": 12.8, "means_over_directions_in_r²SCAN": {"optical_permittivity": 2.19, "static_permittivity": 7.24, "mean_longitudinal_optical_phonon_meV": 59}, "masses_of_one_band_and_valley_in_HSE06": {"electron": {"density_of_states": 0.55, "harmonic_mean": 0.55}, "hole": {"density_of_states": 3.4, "harmonic_mean": 1.9}}}, "notes_on_the_results": {"notes_with_values_in_HSE06_unless_they_name_another_method": ["H_i(0) is never the lowest charge (a negative U), by at least 0.35 eV: +1 and -1 are equal at 6.04 eV from the valence band's edge.", "When the lowest H_i(+1) was given an electron, a carrier stayed spread over the cell as it relaxed.", "In HSE06, DD-r²SCAN, HISS and r²SCAN an atom moves by over 0.6 Å, so one straight vibration describes the change only roughly.", "In DD-r²SCAN and HISS the level stops moving along the line before it reaches the valence band. An excited state, which an extended curve may follow, or other motions could still take it there, so this doesn't show that holes are captured slowly.", "In DD-r²SCAN the carrier changes its orbital on the defect between the minima. The curves keep to one orbital, so barriers beyond that change are less sure."]}, "run_times": ["HSE06 relaxation and search for lower electronic states in our DFT code, 4 runs (121 atoms): 17 to 25 s each on one H100.", "HSE06 in our DFT code: both charges' relaxations, the points of both curves, and the searches for lower electronic states (121 atoms): 165 s on one H100.", "HSE06 relaxation of the perfect supercell, and band edges in the primitive cell, in our DFT code (120 atoms): 10 s on one H100.", "HSE06 electron–phonon couplings with the band edges in our DFT code (121 atoms): 94 s on one H100.", "DD-r²SCAN in our DFT code: both charges' relaxations, the points of both curves, and the searches for lower electronic states (121 atoms): 288 s on one H100.", "DD-r²SCAN relaxation of the perfect supercell, and band edges in the primitive cell, in our DFT code (120 atoms): 18 s on one H100.", "HISS in our DFT code: both charges' relaxations, the points of both curves, and the searches for lower electronic states (121 atoms): 207 s on one H100.", "HISS relaxation of the perfect supercell, and band edges in the primitive cell, in our DFT code (120 atoms): 21 s on one H100.", "r²SCAN in our DFT code: both charges' relaxations, the points of both curves, and the searches for lower electronic states (121 atoms): 894 s on 32 vCPUs (AMD EPYC 9755).", "r²SCAN relaxation of the perfect supercell, and band edges in the primitive cell, in our DFT code (120 atoms): 43 s on 32 vCPUs (Intel Xeon)."]}